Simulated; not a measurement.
{"formula": "BaMgAg2Ga", "space_group": "Imm2", "property": "Bader charges", "method": {"name": "r²SCAN, with Bader's analysis of the density", "program": "our DFT code", "known_error": "In our tests on over 100 crystals, our DFT code's and VASP's mean charges of an element differed by 0.01 e in the median, and by about 0.3 e at most, in perchlorates, where our DFT code's match a calculation with all the electrons."}, "notes": ["Sites are numbered by element in the order of the structure's list, and are given only where an element's atoms differ by 0.05 e or more.", "A Bader charge is not an oxidation state: in a salt it's usually smaller, and in an alloy it also counts how the atoms share the space.", "Our own script averages the atoms' charges, and gives any maximum of the density on a bond between two like atoms of a non-metal or metalloid to those atoms.", "Electrons between the atoms, as in an electride, count as an atom's unless the density has a maximum there."], "structure": {"cell": {"a": 4.36, "b": 4.726, "c": 12.065}, "sites": [["Ba", "2a", 0, 0, 0], ["Mg", "2b", 0, 0.5, 0.2547], ["Ag", "2a", 0, 0, 0.6084], ["Ag", "2b", 0, 0.5, 0.7549], ["Ga", "2a", 0, 0, 0.3793]], "relaxed_in": "r²SCAN", "starting_structure": "a calculated one from the Alexandria database"}, "values": {"mean_charges_e": {"Ba": 1.23, "Mg": 1.38, "Ag": -0.85, "Ga": -0.91}, "charges_of_unlike_sites_e": {"Ag1": -1.01, "Ag2": -0.69}, "mean_basin_volumes_Å3": {"Ba": 28.0, "Mg": 8.9, "Ag": 29.3, "Ga": 28.8}}, "ground_state": {"method": "r²SCAN", "program": "our DFT code", "energy_above_hull_meV_per_atom": 92, "magnetic_order": "none"}, "run_times": {"this_property": ["Our DFT code, r²SCAN single point with Bader charges (5 atoms, 720 k-points): 37 s on 4 vCPUs (AMD EPYC)."]}}